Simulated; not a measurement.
{"series": "Core levels after a step on bare monoclinic HfO₂(-111): M(NMe₂)₄ dissociates at its bond to NMe₂", "what_changes": "the central atom M", "about": "These values are gathered from the members' own records, and the series may have further members that aren't given here. A pair of members is compared in the methods that have both. The methods disagree on it if two put it in opposite orders, each by more than any stated margin, and it's otherwise too close to tell if one is within that margin. Signs are counted likewise. A percentage is null where the mean size is within the margin. Agreement between methods doesn't show that they're right.", "quantities": [{"quantity": "N 1s binding energy from the clean face's vacuum level, in eV", "methods_and_checks": ["Plane-wave PAW DFT in VASP 6.6.1, as the difference of total energies with and without a core hole, corrected on a surface for the hole's periodic images. Each functional takes the same structure, which r²SCAN+rVV10 in our DFT code relaxed, mostly from a learned potential's proposal. Each element's binding energies are tied to one measured line, so the functionals' agreement on their size shows little, and it's their changes between members that test them. The runs have a frozen core, and on our test molecules r²SCAN's 2p shifts of Al, Si, P and S were on average 6 to 7% larger than all-electron PySCF's, by up to 0.6 eV, and some metals' were off by as large a share or more. A small shift whose initial- and final-state parts nearly cancel can be off by a larger one. A member with unlike atoms of an element gives the sort that its note names. Unless the quantity names an element, that atom can be of another element from one member to the next, as the one that binds comes first. Outside metals each face has its own zero, its vacuum level, so a change of binding energy between faces includes that of their potentials, and spectra wouldn't show it as it stands. Members can differ in their site and coverage, and their own records have the known errors."], "members": [{"member": "Hf", "note": "1s of N in C2H6N, bonded to 2 C, and to Hf of the surface; its own record has a doubt; its sort is unchecked against measurements", "r²SCAN": 402.07, "HSE06": 402.07, "PBEsol": 402.3}, {"member": "Sn", "note": "1s of N in C2H6N, bonded to 2 C, and to Hf of the surface; its sort is unchecked against measurements", "r²SCAN": 402.13, "HSE06": 402.14, "PBEsol": 402.34}, {"member": "Zr", "note": "1s of N in C2H6N, bonded to 2 C, and to Hf of the surface; its own record has a doubt; its sort is unchecked against measurements", "r²SCAN": 402.09, "HSE06": 402.08, "PBEsol": 402.31}], "agreement": {"margin": 0.1, "all methods": {"on_each_member's_sign": {"agree": 3, "disagree": 0}, "on_each_pair's_order": {"agree": 0, "disagree": 0, "too_close_to_tell": 3}}, "HSE06 against r²SCAN": {"on_each_member's_sign": {"agree": 3, "disagree": 0}, "on_each_pair's_order": {"agree": 0, "disagree": 0, "too_close_to_tell": 3}, "mean_difference": 0.0, "mean_absolute_difference_as_percent_of_the_mean_size": 0.0, "mean_absolute_difference_in_changes_between_members_as_percent_of_their_mean_size": null}, "PBEsol against r²SCAN": {"on_each_member's_sign": {"agree": 3, "disagree": 0}, "on_each_pair's_order": {"agree": 0, "disagree": 0, "too_close_to_tell": 3}, "mean_difference": 0.22, "mean_absolute_difference_as_percent_of_the_mean_size": 0.1, "mean_absolute_difference_in_changes_between_members_as_percent_of_their_mean_size": null}}}, {"quantity": "C 1s binding energy from the clean face's vacuum level, in eV", "methods_and_checks": ["Plane-wave PAW DFT in VASP 6.6.1, as the difference of total energies with and without a core hole, corrected on a surface for the hole's periodic images. Each functional takes the same structure, which r²SCAN+rVV10 in our DFT code relaxed, mostly from a learned potential's proposal. Each element's binding energies are tied to one measured line, so the functionals' agreement on their size shows little, and it's their changes between members that test them. The runs have a frozen core, and on our test molecules r²SCAN's 2p shifts of Al, Si, P and S were on average 6 to 7% larger than all-electron PySCF's, by up to 0.6 eV, and some metals' were off by as large a share or more. A small shift whose initial- and final-state parts nearly cancel can be off by a larger one. A member with unlike atoms of an element gives the sort that its note names. Unless the quantity names an element, that atom can be of another element from one member to the next, as the one that binds comes first. Outside metals each face has its own zero, its vacuum level, so a change of binding energy between faces includes that of their potentials, and spectra wouldn't show it as it stands. Members can differ in their site and coverage, and their own records have the known errors."], "members": [{"member": "Hf", "note": "1s of C in C6H18HfN3, bonded to 3 H and N; its own record has a doubt; its sort is unchecked against measurements", "r²SCAN": 290.99, "HSE06": 291.0, "PBEsol": 290.97}, {"member": "Sn", "note": "1s of C in C6H18N3Sn, bonded to 3 H and N; the mean of 1 at 290.67 and 5 at 291.17 in r²SCAN; its sort is unchecked against measurements", "r²SCAN": 291.09, "HSE06": 291.14, "PBEsol": 291.02}, {"member": "Zr", "note": "1s of C in C6H18N3Zr, bonded to 3 H and N; its own record has a doubt; its sort is unchecked against measurements", "r²SCAN": 290.77, "HSE06": 290.81, "PBEsol": 290.73}], "agreement": {"margin": 0.1, "all methods": {"on_each_member's_sign": {"agree": 3, "disagree": 0}, "on_each_pair's_order": {"agree": 2, "disagree": 0, "too_close_to_tell": 1}}, "HSE06 against r²SCAN": {"on_each_member's_sign": {"agree": 3, "disagree": 0}, "on_each_pair's_order": {"agree": 2, "disagree": 0, "too_close_to_tell": 1}, "mean_difference": 0.0333, "mean_absolute_difference_as_percent_of_the_mean_size": 0.0, "mean_absolute_difference_in_changes_between_members_as_percent_of_their_mean_size": 12.5}, "PBEsol against r²SCAN": {"on_each_member's_sign": {"agree": 3, "disagree": 0}, "on_each_pair's_order": {"agree": 2, "disagree": 0, "too_close_to_tell": 1}, "mean_difference": -0.0433, "mean_absolute_difference_as_percent_of_the_mean_size": 0.0, "mean_absolute_difference_in_changes_between_members_as_percent_of_their_mean_size": 15.6}}}, {"quantity": "shift from the substrate's own line, of a surface atom that the species has changed, in eV", "methods_and_checks": ["Plane-wave PAW DFT in VASP 6.6.1, as the difference of total energies with and without a core hole, corrected on a surface for the hole's periodic images. Each functional takes the same structure, which r²SCAN+rVV10 in our DFT code relaxed, mostly from a learned potential's proposal. Each element's binding energies are tied to one measured line, so the functionals' agreement on their size shows little, and it's their changes between members that test them. The runs have a frozen core, and on our test molecules r²SCAN's 2p shifts of Al, Si, P and S were on average 6 to 7% larger than all-electron PySCF's, by up to 0.6 eV, and some metals' were off by as large a share or more. A small shift whose initial- and final-state parts nearly cancel can be off by a larger one. A member with unlike atoms of an element gives the sort that its note names. Unless the quantity names an element, that atom can be of another element from one member to the next, as the one that binds comes first. Outside metals each face has its own zero, its vacuum level, so a change of binding energy between faces includes that of their potentials, and spectra wouldn't show it as it stands. Members can differ in their site and coverage, and their own records have the known errors."], "members": [{"member": "Hf", "note": "1s of surface O bonded to 2 Hf, and to Hf of the species; its own record has a doubt; its sort is unchecked against measurements", "r²SCAN": -0.17, "HSE06": -0.17, "PBEsol": -0.15}, {"member": "Sn", "note": "4f7/2 of surface Hf bonded to 6 O, and to N of the species; its sort is unchecked against measurements", "r²SCAN": 0.03, "HSE06": 0.06, "PBEsol": 0.02}, {"member": "Zr", "note": "1s of surface O bonded to 2 Hf, and to Zr of the species; its own record has a doubt; its sort is unchecked against measurements", "r²SCAN": -0.16, "HSE06": -0.16, "PBEsol": -0.15}], "agreement": {"margin": 0.1, "all methods": {"on_each_member's_sign": {"agree": 2, "disagree": 0, "too_close_to_tell": 1}, "on_each_pair's_order": {"agree": 2, "disagree": 0, "too_close_to_tell": 1}}, "HSE06 against r²SCAN": {"on_each_member's_sign": {"agree": 2, "disagree": 0, "too_close_to_tell": 1}, "on_each_pair's_order": {"agree": 2, "disagree": 0, "too_close_to_tell": 1}, "mean_difference": 0.01, "mean_absolute_difference_as_percent_of_the_mean_size": 8.3, "mean_absolute_difference_in_changes_between_members_as_percent_of_their_mean_size": 15.0}, "PBEsol against r²SCAN": {"on_each_member's_sign": {"agree": 2, "disagree": 0, "too_close_to_tell": 1}, "on_each_pair's_order": {"agree": 2, "disagree": 0, "too_close_to_tell": 1}, "mean_difference": 0.00667, "mean_absolute_difference_as_percent_of_the_mean_size": 11.1, "mean_absolute_difference_in_changes_between_members_as_percent_of_their_mean_size": 15.0}}}]}